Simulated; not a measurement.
{"formula": "HoYO2Te", "space_group": "P2_1/m", "property": "relaxed structure and formation energy", "method": {"name": "r²SCAN", "program": "our DFT code", "known_error": "On compounds of trivalent lanthanides with 4f in the core in our tests, it missed measured volumes by 1.5% and five formation enthalpies by 0.1 eV per atom on average. Its competing phases and elements may have used any of our builds. Put on one zero, their energies agreed within 0.13 meV per atom in nine of ten, but about one magnetic run in fifty ended in another state."}, "notes": ["A learned potential took the relaxation's first steps, and DFT finished it. No distortion of lower symmetry was looked for, except any that an order of spins or orbitals brings, so the crystal may be unstable against one.", "The values with spin–orbit coupling rest on a further run, with no atom moved. All the others leave it out. In our tests on six compounds, our DFT code and VASP differed by 0.01 eV per atom on average in the coupling's effect on the formation energy.", "The hull is built from a list of measured and predicted phases of these elements, in the same method. Most of those were relaxed by a learned potential and then loosely by DFT, which in a few left the potential's cell as it was.", "A label such as O1 counts that element's sites, in the structure's order.", "Our list of phases has no other structure of this formula, so none was compared.", "Ho is calculated as trivalent, with its 4f electrons held in the core, so their moment and levels are left out. Its PAW file is pslibrary's, regenerated with an added f projector that was set by agreement with VASP.", "Holding 4f in the core leaves false steps in formation energy from one lanthanide to the next. In our tests against measurement, and relative to La₂O₃, the sesquioxides in plain r²SCAN are bound too weakly by 0.4 eV for each Pr, 0.25 for Nd and 0.1 for Sm, and too strongly by up to 0.1 for Tb to Er and 0.2 for Tm. Gd's and Lu's, with 4f in the valence, are 0.15 and 0.2 too weak on that scale. The steps are smaller in alloys. The energy above the hull mostly cancels these steps. A frozen 4f shell overstates the lanthanides' contraction. In our r²SCAN tests against measured cells, insulators' volumes were typically 2% too large with Pr or Nd and 1 to 2% too small with Dy to Tm, against 0.5% too large with Y, La or Lu.", "The gap in r²SCAN is usually too narrow, but the 4f levels that are left out, above all Pr's and Tb's, can really lie inside a wide gap, and make the real one narrower still.", "Its values with spin–orbit coupling are our DFT code's without it, plus the changes that VASP finds in r²SCAN, since our DFT code can't add it with our PAW files that hold 4f electrons in the core."], "values": {"formation_energy_eV_per_atom": -3.292, "energy_above_hull_meV_per_atom": 0, "band_gap_eV": 2.25, "gap_is_direct": false, "least_direct_gap_eV": 2.86, "density_g_per_cm3": 6.82, "volume_Å3_per_atom": 20.13, "magnetic_order_without_4f_moments": "none", "formation_energy_with_spin_orbit_eV_per_atom": -3.282, "band_gap_with_spin_orbit_eV": 2.15, "least_direct_gap_with_spin_orbit_eV": 2.78, "dimensions_of_bonding": 3, "is_polar": false, "nearest_neighbours_Å": {"Ho–O": 2.2, "Y–O": 2.24, "Y–Te": 3.15}, "neighbours": {"Ho": "4 O (1 at 2.20, 1 at 2.22 and 2 at 2.25 Å) and 3 Te (1 at 3.16 and 2 at 3.34 Å)", "Y": "4 O (2 at 2.24, 1 at 2.26 and 1 at 2.29 Å) and 3 Te (1 at 3.15 and 2 at 3.34 Å) [1 more Te at 4.01 Å]", "O1": "1 Ho at 2.20 Å and 3 Y (2 at 2.24 and 1 at 2.26 Å)", "O2": "3 Ho (1 at 2.22 and 2 at 2.25 Å) and 1 Y at 2.29 Å", "Te": "3 Y (1 at 3.15 and 2 at 3.34 Å) and 3 Ho (1 at 3.16 and 2 at 3.34 Å)"}, "shortest_distances_of_other_pairs_Å": {"Y–Y": 3.49, "Ho–Y": 3.51, "Ho–Ho": 3.51}, "lowest_mixture_of_other_formulas": [{"formula": "Ho2O2Te", "space_group": "I4/mmm", "share_of_atoms": 0.5, "formation_energy_eV_per_atom": -3.304, "structure_is_from": "the Materials Project"}, {"formula": "Y2O2Te", "space_group": "I4/mmm", "share_of_atoms": 0.5, "formation_energy_eV_per_atom": -3.255, "structure_is_from": "the Materials Project"}], "energy_above_that_mixture_meV_per_atom": -13}, "structure": {"cell": {"a": 6.744, "b": 4.045, "c": 7.694, "beta": 106.48}, "sites": [["Ho", "2e", 0.1611, 0.25, 0.4114], ["Y", "2e", 0.1676, 0.25, 0.9216], ["O", "2e", 0.9811, 0.25, 0.1237], ["O", "2e", 0.9921, 0.25, 0.62], ["Te", "2e", 0.5472, 0.25, 0.7589]], "relaxed_in": "r²SCAN", "before_relaxation": {"source": "a calculated one from the Alexandria database", "space_group": "P2_1/m", "cell": {"a": 6.784, "b": 4.075, "c": 7.74, "beta": 106.5}, "sites": [["Ho", "2e", 0.1608, 0.25, 0.4112], ["Y", "2e", 0.1689, 0.25, 0.9223], ["O", "2e", 0.9804, 0.25, 0.1237], ["O", "2e", 0.992, 0.25, 0.6198], ["Te", "2e", 0.5473, 0.25, 0.7592]]}}, "notes_on_the_results": {"notes": ["Through its 4 O and 3 Te, Ho shares a face with 1 Y, edges with 6 Ho and 3 Y, and corners with 6 Y. Through its 4 O and 3 Te, Y shares a face with 1 Ho, edges with 3 Ho and 6 Y, and corners with 6 Ho.", "The formation energy is relative to hcp Ho (taken without spin, though weak 5d moments would lower that metal by about 20 meV per atom in r²SCAN with 4f frozen), hcp Y (ferromagnetic in r²SCAN, unlike the real metal; the moments lower that metal by about 40 meV per Y atom), O₂ molecules and trigonal Te.", "The relaxed crystal is itself among the listed phases, one from Alexandria.", "No moments survive from a start with parallel spins.", "The band gap is indirect, from a point near k = (0.24, 0, −0.1) to a point near k = (0.5, 0.44, −0.5). The least direct gap lies at the zone-boundary point k = (0.5, 0, 0). Here k is in the reciprocal axes of the conventional cell.", "In VASP's r²SCAN, the gap with spin–orbit coupling is 2.15 eV, against 2.24 eV without it."]}, "run_times": {"relaxation_and_ground_state": ["The learned potential PET-OMat, first guess at the structure, which DFT may not use (10 atoms): 10 s on 4 vCPUs (AMD EPYC).", "Our DFT code, r²SCAN single point, 2 runs (10 atoms): 28 s (50 k-points, spin-polarised) and 36 s (200 k-points) on 4 vCPUs (Intel Xeon).", "Our DFT code, r²SCAN relaxation (10 atoms, 50 k-points, 6 steps): 20 s on 4 vCPUs (Intel Xeon).", "Our DFT code, r²SCAN single point with band energies (10 atoms, 50 k-points, bands at 112 k-points): 13 s on 16 vCPUs (Intel Xeon).", "Our DFT code, r²SCAN single point with band energies, 2 runs (10 atoms, 50 k-points): 10 s (bands at 19 k-points) and 15 s (bands at 47 k-points) on 4 vCPUs (Intel Xeon)."]}}